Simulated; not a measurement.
{"property": "binding energies and charge levels of a defect pair", "host": "monoclinic HfO₂", "formula": "HfO2", "space_group": "P2_1/c", "defect": "S on a site of O next to a vacancy of Hf", "symbol": "S_O–v_Hf", "method": "The defects' values and the gaps are calculated by DFT, and not measured. The main ones are the hybrid HSE06's, with PBE0's and r²SCAN's beside them where those were obtained. The program is the DFT code (and for some runs version 0.2.0), a plane-wave PAW code, at 420 eV, with one mean-value k-point in each supercell. In every functional the cell is held at r²SCAN's lattice, and the host's sites and the distances between them are r²SCAN's. At each charge r²SCAN relaxed many starts in the small cell (sites, bonds made or broken, spins and random moves), and the best of those in the main cell. HSE06 then relaxed the best few at the charges that might be stable, with further starts where a carrier might settle on one atom. PBE0, whose gap is wider, relaxed HSE06's lowest states again. Charged cells have Kumagai and Oba's correction (Phys. Rev. B 89, 195205), by our own code, with the static permittivity. Band edges are the perfect crystal's in the same functional, a hybrid's from a coarse mesh plus r²SCAN's change to a fine one, and they aren't shifted to the measured gap. As a check of the size, r²SCAN's lowest structures were relaxed again in the large cell. There is no spin–orbit coupling, dispersion term or vibrational energy. Each run's spin is collinear and fixed. Open shells with no net spin were tried only on dangling bonds in a covalent crystal, or where some moments had turned over by themselves. Holes on separate anions were mostly tried only with parallel spins, so their net spin is undecided.", "known_error": "Against 60 measured levels of pairs, most of them in Si and none a deep one in an oxide, this method's HSE06 missed by 0.09 eV on average and by at most 0.42, so close levels or spins may be in the wrong order, and 14 of the 60 came out metastable or at or beyond a band's edge. Against 18 measured binding energies HSE06 missed by 0.21 eV on average and by at most 0.74, nearly always binding too strongly. Other functionals' values weren't checked against measurements. Levels in wide-gap oxides and nitrides are probably less sure, since they move with the share of exact exchange. The large cell moved about 95% of r²SCAN's levels and bindings by 0.09 eV or less, though it tends to move a layered host's further. Searching 61 defects again, with three times the random moves, found a lower state in HSE06 for 5 of them, by 0.2 to 0.5 eV, and at 7 of 183 stable charges.", "definitions": "The two parts are nearest neighbours of their kinds of site, and an interstitial lies beside its partner or on an atom beside it. A binding energy is the separate parts' energy less the pair's, so it's positive where they attract. At a fixed charge the parts share it in the cheapest way that their counted states allow, which may leave a hole (h⁺) or an electron (e⁻) to the crystal. At a given Fermi level each has its own stable charge, and electrons come and go at that level. A neutral defect is the lowest of its neutral state and its charged ones with their carriers given to the crystal, at the band's edge or self-trapped. Each charge has the lowest sites, shape and spin that were found for it, so a level may join states on unlike sites. Levels are thermodynamic. Stable charges, structures and unlabelled values are HSE06's. A level at or just beyond an edge is of a localised state, and may lie inside the real gap, above all where HSE06's is too narrow. Another functional's values are for the same charges, from its own valence band, and may lie outside its own gap. They're left out where no such state was obtained in it, or its lowest isn't counted. A state isn't counted if a carrier has over 30% of its weight spread on the far half of the atoms, so shallow, hydrogen-like levels are missing, and such a donor or acceptor shows as charged across the gap. Nor is one in which the host breaks down at an extreme charge, by joining its anions with more holes than the parts bring or by further atoms leaving their sites, though most that have a milder charge's shape do count, as do most pairs with v_O at +2. Such states weren't searched in full. A state's energy is its cell's less the perfect cell's, with its electrons exchanged at the valence band's top and no reservoir for its atoms. Its nearest atoms are in Å from its middle. An atom's moment is the spin in its share of the cell, which can be a neighbour's dangling bond's. A small v is a vacancy.", "notes_with_values_in_HSE06_unless_they_name_another_method": ["Some of these results are doubtful; see the notes after them."], "band_gap_eV": {"HSE06": 5.69, "PBE0": 6.45, "r2SCAN": 4.59}, "binding_energies": {"at_fixed_charge": [{"reaction": "S_O(+4) + v_Hf(0) → S_O–v_Hf(+4)", "binding_eV": {"HSE06": 8.79, "PBE0": 8.82, "r2SCAN": 8.71, "r2SCAN_in_the_large_cell": 8.79}}, {"reaction": "S_O(0) + v_Hf(0) → S_O–v_Hf(0)", "doubt": "Undecided, since in HSE06 it would move by +0.6 eV with the rearranged states that aren't counted.", "binding_eV": {"HSE06": 7.23, "PBE0": 7.25, "r2SCAN": 7.28, "r2SCAN_in_the_large_cell": 7.3}}, {"reaction": "S_O(0) + v_Hf(-2) → S_O–v_Hf(-2)", "binding_eV": {"HSE06": 4.69, "PBE0": 4.7, "r2SCAN": 4.75, "r2SCAN_in_the_large_cell": 4.78}}, {"reaction": "S_O(0) + v_Hf(-4) → S_O–v_Hf(-4)", "binding_eV": {"HSE06": 1.95, "PBE0": 1.96, "r2SCAN": 1.98, "r2SCAN_in_the_large_cell": 1.98}}], "by_fermi_level_in_HSE06": [{"fermi_level": "the host's own trapped hole's", "reaction": "S_O(+8) + v_Hf(+1) + 5 e⁻ → S_O–v_Hf(+4)", "doubt": "Undecided, since in HSE06 it would move by -1.6 eV with the rearranged states that aren't counted.", "binding_eV": {"HSE06": 5.69}}, {"fermi_level": "mid-gap", "reaction": "S_O(0) + v_Hf(-4) → S_O–v_Hf(0) + 4 e⁻", "doubt": "Undecided, since in HSE06 it would move by +0.6 eV with the rearranged states that aren't counted.", "binding_eV": {"HSE06": 4.08}}, {"fermi_level": "the conduction band's bottom", "reaction": "S_O(-1) + v_Hf(-4) → S_O–v_Hf(-4) + e⁻", "binding_eV": {"HSE06": 1.83}}], "between_neutral_defects_in_HSE06": {"doubt": "Undecided, since in HSE06 it would move by +0.6 eV with the rearranged states that aren't counted.", "binding_eV": {"HSE06": 7.23}, "with_their_carriers_in_the_crystal": []}}, "stable_charges_in_HSE06": [4, 0, -2, -4], "charge_transition_levels": [{"transition": "(+4/0)", "above_valence_band_eV": {"HSE06": 2.13, "PBE0": 2.51, "r2SCAN": 1.31, "r2SCAN_in_the_large_cell": 1.34}, "below_conduction_band_in_HSE06_eV": 3.55}, {"transition": "(0/-2)", "above_valence_band_eV": {"HSE06": 3.32, "PBE0": 3.7, "r2SCAN": 2.48, "r2SCAN_in_the_large_cell": 2.47}, "below_conduction_band_in_HSE06_eV": 2.37}, {"transition": "(-2/-4)", "above_valence_band_eV": {"HSE06": 3.44, "PBE0": 3.83, "r2SCAN": 2.6, "r2SCAN_in_the_large_cell": 2.6}, "below_conduction_band_in_HSE06_eV": 2.25}], "levels_of_metastable_charges_between": [{"transition": "(+4/+3)", "above_valence_band_eV": {"HSE06": 3.99}, "below_conduction_band_in_HSE06_eV": 1.7}, {"transition": "(+3/+2)", "above_valence_band_eV": {"HSE06": 0.41}, "below_conduction_band_in_HSE06_eV": 5.28}, {"transition": "(+2/+1)", "above_valence_band_eV": {"HSE06": 4.32, "r2SCAN": 3.49}, "below_conduction_band_in_HSE06_eV": 1.37}, {"transition": "(0/-1)", "above_valence_band_eV": {"HSE06": 3.7, "r2SCAN": 2.76}, "below_conduction_band_in_HSE06_eV": 1.99}, {"transition": "(-1/-2)", "above_valence_band_eV": {"HSE06": 2.93, "r2SCAN": 2.19}, "below_conduction_band_in_HSE06_eV": 2.76}, {"transition": "(-2/-3)", "above_valence_band_eV": {"HSE06": 3.88, "r2SCAN": 2.92}, "below_conduction_band_in_HSE06_eV": 1.81}, {"transition": "(-3/-4)", "above_valence_band_eV": {"HSE06": 3.0, "r2SCAN": 2.28}, "below_conduction_band_in_HSE06_eV": 2.69}], "parts_alone": {"S_O": {"stable_charges_in_HSE06": [8, 6, 4, 2, 0, -1], "charge_transition_levels": [{"transition": "(+8/+6)", "above_valence_band_eV": {"HSE06": 0.42, "PBE0": 0.8, "r2SCAN": -0.34, "r2SCAN_in_the_large_cell": -0.28}, "below_conduction_band_in_HSE06_eV": 5.27}, {"transition": "(+6/+4)", "above_valence_band_eV": {"HSE06": 1.02, "PBE0": 1.39, "r2SCAN": 0.22, "r2SCAN_in_the_large_cell": 0.23}, "below_conduction_band_in_HSE06_eV": 4.67}, {"transition": "(+4/+2)", "above_valence_band_eV": {"HSE06": 1.46, "PBE0": 1.84, "r2SCAN": 0.67, "r2SCAN_in_the_large_cell": 0.69}, "below_conduction_band_in_HSE06_eV": 4.22}, {"transition": "(+2/0)", "above_valence_band_eV": {"HSE06": 2.02, "PBE0": 2.41, "r2SCAN": 1.23, "r2SCAN_in_the_large_cell": 1.24}, "below_conduction_band_in_HSE06_eV": 3.66}, {"transition": "(0/-1)", "above_valence_band_eV": {"HSE06": 5.57, "PBE0": 5.98, "r2SCAN": 4.71}, "below_conduction_band_in_HSE06_eV": 0.12}], "levels_of_metastable_charges_between": [{"transition": "(+8/+7)", "above_valence_band_eV": {"HSE06": 1.33, "r2SCAN": 0.43}, "below_conduction_band_in_HSE06_eV": 4.35}, {"transition": "(+6/+5)", "above_valence_band_eV": {"HSE06": 1.72, "r2SCAN": 0.73}, "below_conduction_band_in_HSE06_eV": 3.97}, {"transition": "(+5/+4)", "above_valence_band_eV": {"HSE06": 0.32, "r2SCAN": -0.29}, "below_conduction_band_in_HSE06_eV": 5.37}, {"transition": "(+4/+3)", "above_valence_band_eV": {"HSE06": 2.04, "PBE0": 2.42, "r2SCAN": 1.09, "r2SCAN_in_the_large_cell": 1.15}, "below_conduction_band_in_HSE06_eV": 3.64}, {"transition": "(+3/+2)", "above_valence_band_eV": {"HSE06": 0.88, "PBE0": 1.25, "r2SCAN": 0.25, "r2SCAN_in_the_large_cell": 0.24}, "below_conduction_band_in_HSE06_eV": 4.8}, {"transition": "(+2/+1)", "above_valence_band_eV": {"HSE06": 2.51, "PBE0": 2.9, "r2SCAN": 1.58, "r2SCAN_in_the_large_cell": 1.61}, "below_conduction_band_in_HSE06_eV": 3.18}, {"transition": "(+1/0)", "above_valence_band_eV": {"HSE06": 1.54, "PBE0": 1.92, "r2SCAN": 0.88, "r2SCAN_in_the_large_cell": 0.87}, "below_conduction_band_in_HSE06_eV": 4.15}]}, "v_Hf": {"stable_charges_in_HSE06": [1, 0, -1, -4], "charge_transition_levels": [{"transition": "(+1/0)", "above_valence_band_eV": {"HSE06": 0.75, "r2SCAN": -0.04}, "below_conduction_band_in_HSE06_eV": 4.94}, {"transition": "(0/-1)", "above_valence_band_eV": {"HSE06": 1.98, "PBE0": 2.36, "r2SCAN": 1.12, "r2SCAN_in_the_large_cell": 1.09}, "below_conduction_band_in_HSE06_eV": 3.71}, {"transition": "(-1/-4)", "above_valence_band_eV": {"HSE06": 2.08, "PBE0": 2.47, "r2SCAN": 1.25, "r2SCAN_in_the_large_cell": 1.24}, "below_conduction_band_in_HSE06_eV": 3.61}], "levels_of_metastable_charges_between": [{"transition": "(-1/-2)", "above_valence_band_eV": {"HSE06": 2.11, "PBE0": 2.49, "r2SCAN": 1.3, "r2SCAN_in_the_large_cell": 1.32}, "below_conduction_band_in_HSE06_eV": 3.58}, {"transition": "(-2/-3)", "above_valence_band_eV": {"HSE06": 2.25, "PBE0": 2.63, "r2SCAN": 1.29, "r2SCAN_in_the_large_cell": 1.26}, "below_conduction_band_in_HSE06_eV": 3.44}, {"transition": "(-3/-4)", "above_valence_band_eV": {"HSE06": 1.89, "PBE0": 2.28, "r2SCAN": 1.15, "r2SCAN_in_the_large_cell": 1.14}, "below_conduction_band_in_HSE06_eV": 3.8}]}}, "states": [{"method": "HSE06", "charge": 4, "stable_for_fermi_levels_eV": [0.0, 2.13], "net_spin_μB": 0, "structure": "One O lies between the sites, with 1 S at 1.49 Å, 7 O at 2.37 to 3.00 Å and 2 Hf at 2.37 to 2.92 Å. One S lies 0.40 Å from a 7-fold site of Hf, with 4 O at 1.47 to 1.49 Å and 1 Hf at 3.34 Å. A 3-fold site of O is empty, 1.50 Å from the O and 2.10 Å from the S. A 4-fold site of O is empty, 1.21 Å from the O and 2.47 Å from the S. The two empty sites are 2.53 Å apart. Those two atoms are 1.49 Å apart. Of the host's other atoms, these have drawn apart: Hf–O from 2.24 to 2.93 Å and Hf–O from 2.04 to 2.68 Å.", "energy_eV": {"HSE06": 15388.272}, "of_which_Kumagai_Oba_correction_eV": 0.419, "nearest_atoms": ["O 0.21 0.09 -0.03", "S -0.61 -0.58 1.03", "O 0.16 -1.45 1.92", "O -1.65 -1.43 0.41", "O -1.33 0.52 1.72", "Hf 0.25 1.69 -1.77", "Hf -2.86 -1.12 -1.39", "Hf 2.06 2.07 1.57", "O 0.96 2.83 -0.19", "Hf 2.50 -1.19 -1.30", "O 1.74 0.42 -2.49", "O -0.65 0.70 -3.36", "O 1.08 -2.37 -0.40", "O -1.46 -2.40 -2.02", "O 1.06 0.69 2.78", "O -1.54 2.55 -1.92", "O -3.67 0.46 -0.06", "O 4.10 0.09 -0.91", "O 3.67 0.86 1.69", "O 3.20 -1.70 0.61", "O -3.35 0.40 -2.66"], "next_state_found": {"method": "HSE06", "higher_by_eV": {"HSE06": 0.53}, "net_spin_μB": 0, "structure": "One S lies between the sites, with 4 O at 1.45 to 1.52 Å and 2 Hf at 3.07 to 3.19 Å. A 7-fold site of Hf is empty, 1.39 Å from the S. A 3-fold site of O is empty, 3.01 Å from the S. The two empty sites are 2.14 Å apart. Of the host's other atoms, these have drawn apart: Hf–O from 2.05 to 2.67 Å."}}, {"method": "HSE06", "charge": 3, "stable_for_fermi_levels_eV": null, "net_spin_μB": 1, "structure": "One S lies 0.30 Å from a 7-fold site of Hf, with 4 O at 1.46 to 1.50 Å and 2 Hf at 3.35 to 3.36 Å. A 3-fold site of O is empty, 2.19 Å from the S. Of the host's other atoms, these have drawn apart: Hf–O from 2.04 to 2.84 Å. Its largest moments, in μB, are 0.32 on Hf and 0.28 on Hf.", "energy_eV": {"HSE06": 15392.26}, "of_which_Kumagai_Oba_correction_eV": 0.086}, {"method": "HSE06", "charge": 2, "stable_for_fermi_levels_eV": null, "net_spin_μB": 0, "structure": "One S lies between the sites, with 3 O at 1.49 to 1.54 Å and 3 Hf at 2.75 to 3.19 Å. A 3-fold site of O is empty, 1.18 Å from the S. A 7-fold site of Hf is empty, 1.28 Å from the S. The two empty sites are 2.14 Å apart. Of the host's other atoms, these have drawn apart: Hf–O from 2.04 to 2.96 Å.", "energy_eV": {"HSE06": 15392.666}, "of_which_Kumagai_Oba_correction_eV": -0.142}, {"method": "HSE06", "charge": 1, "stable_for_fermi_levels_eV": null, "net_spin_μB": 1, "structure": "One S lies between the sites, with 3 O at 1.51 to 1.57 Å and 3 Hf at 2.54 to 3.17 Å. A 3-fold site of O is empty, 1.21 Å from the S. A 7-fold site of Hf is empty, 1.33 Å from the S. The two empty sites are 2.14 Å apart. Of the host's other atoms, these have drawn apart: Hf–O from 2.04 to 3.13 Å. Its largest moments, in μB, are 0.24 on S, 0.24 on Hf and 0.13 on Hf.", "energy_eV": {"HSE06": 15396.986}, "of_which_Kumagai_Oba_correction_eV": -0.162}, {"method": "HSE06", "charge": 0, "stable_for_fermi_levels_eV": [2.13, 3.32], "net_spin_μB": 0, "structure": "One S lies 0.91 Å from a 7-fold site of Hf, with 2 O at 1.60 to 1.63 Å and 3 Hf at 2.94 to 3.36 Å. A 3-fold site of O is empty, 1.41 Å from the S.", "energy_eV": {"HSE06": 15396.801}, "of_which_Kumagai_Oba_correction_eV": 0, "nearest_atoms": ["S -0.18 -0.56 0.38", "O 0.88 -1.76 0.52", "O -0.08 -0.12 1.95", "Hf 2.00 1.67 -0.07", "Hf -0.66 1.25 -2.40", "O 1.10 2.21 -1.88", "O -2.14 0.24 -1.44", "O 0.68 3.02 0.64", "O 0.58 -0.29 -2.95", "O -2.69 0.30 1.47", "O -1.61 2.76 -1.09", "Hf 1.59 -1.40 2.58", "O 2.96 0.10 -1.29", "O -1.72 -2.53 -1.22", "O 2.59 0.19 1.32"]}, {"method": "HSE06", "charge": -1, "stable_for_fermi_levels_eV": null, "net_spin_μB": 1, "structure": "One S lies 0.98 Å from a 7-fold site of Hf, with 1 O at 1.61 Å and 2 Hf at 2.77 to 3.29 Å. A 3-fold site of O is empty, 1.27 Å from the S. Its largest moments, in μB, are 0.62 on S, 0.18 on O and 0.10 on O.", "energy_eV": {"HSE06": 15400.502}, "of_which_Kumagai_Oba_correction_eV": 0.326}, {"method": "HSE06", "charge": -2, "stable_for_fermi_levels_eV": [3.32, 3.44], "net_spin_μB": 0, "structure": "One S lies 0.97 Å from a 3-fold site of O, with 1 O at 1.68 Å and 2 Hf at 2.63 to 2.85 Å. A 7-fold site of Hf is empty, 1.40 Å from the S.", "energy_eV": {"HSE06": 15403.433}, "of_which_Kumagai_Oba_correction_eV": 0.866, "nearest_atoms": ["S 0.67 -0.16 -0.10", "O 0.71 1.45 -0.56", "O -1.87 1.30 -1.65", "O -1.45 -1.46 -1.52", "O -2.40 1.41 1.25", "O -1.89 -1.53 1.35", "O 0.01 0.80 2.48", "Hf 1.67 -0.15 2.33", "Hf 2.30 -2.47 -0.44", "O 2.89 1.33 1.13"], "next_state_found": {"method": "HSE06", "higher_by_eV": {"HSE06": 0.09}, "net_spin_μB": 0, "structure": "One S lies 0.79 Å from a 3-fold site of O, with 1 O at 1.68 Å and 3 Hf at 2.59 to 3.07 Å. A 7-fold site of Hf is empty, 1.42 Å from the S."}}, {"method": "HSE06", "charge": -3, "stable_for_fermi_levels_eV": null, "net_spin_μB": 1, "structure": "One S lies 0.59 Å from a 3-fold site of O, with 3 Hf at 2.49 to 3.24 Å and 8 O at 2.49 to 3.10 Å. A 7-fold site of Hf is empty, 1.60 Å from the S. Its largest moments, in μB, are 0.68 on S and 0.18 on O.", "energy_eV": {"HSE06": 15407.312}, "of_which_Kumagai_Oba_correction_eV": 1.55}, {"method": "HSE06", "charge": -4, "stable_for_fermi_levels_eV": [3.44, 5.69], "net_spin_μB": 0, "structure": "One S lies 0.61 Å from a 3-fold site of O, with 4 Hf at 2.40 to 3.13 Å and 8 O at 2.77 to 3.04 Å. A 7-fold site of Hf is empty, 1.67 Å from the S.", "energy_eV": {"HSE06": 15410.309}, "of_which_Kumagai_Oba_correction_eV": 2.448, "nearest_atoms": ["S 0.42 0.72 -0.10", "O 1.40 -1.93 0.49", "O -1.17 -2.29 -1.47", "Hf 2.50 1.90 -0.29", "O -1.65 -2.41 1.37", "O -2.25 0.54 1.28", "Hf -0.03 1.41 -2.49", "O -1.77 0.48 -1.78", "O 0.14 -0.30 2.63"], "next_state_found": {"method": "HSE06", "higher_by_eV": {"HSE06": 0.28}, "net_spin_μB": 0, "structure": "One S lies 0.53 Å from a 3-fold site of O, with 2 Hf at 2.36 to 2.45 Å and 6 O at 2.72 to 3.01 Å. A 7-fold site of Hf is empty, 1.75 Å from the S."}}, {"method": "HSE06", "charge": -5, "stable_for_fermi_levels_eV": null, "net_spin_μB": 1, "structure": "One S lies 0.63 Å from a 3-fold site of O, with 4 Hf at 2.45 to 3.22 Å and 8 O at 2.82 to 3.16 Å. A 7-fold site of Hf is empty, 1.59 Å from the S. Of the host's other atoms, these have drawn apart: Hf–O from 2.25 to 3.11 Å. No atom near it has a moment of 0.1 μB.", "energy_eV": {"HSE06": 15416.605}, "of_which_Kumagai_Oba_correction_eV": 3.295}, {"method": "HSE06", "charge": -6, "stable_for_fermi_levels_eV": null, "net_spin_μB": 0, "structure": "One S lies 0.62 Å from a 3-fold site of O, with 4 Hf at 2.46 to 3.19 Å and 7 O at 2.80 to 3.13 Å. A 7-fold site of Hf is empty, 1.59 Å from the S. Of the host's other atoms, these have drawn together: Hf–O from 3.73 to 2.65 Å. Of the host's other atoms, these have drawn apart: Hf–O from 2.25 to 3.25 Å.", "energy_eV": {"HSE06": 15422.585}, "of_which_Kumagai_Oba_correction_eV": 4.374}], "search": {"charges_tried": [-6, -5, -4, -3, -2, -1, 0, 1, 2, 3, 4, 5, 6, 7, 8], "r2SCAN_relaxations_in_the_small_cell": 883, "r2SCAN_relaxations_in_the_main_cell": 97, "HSE06_relaxations": 35}, "host_crystal": {"lattice": "relaxed in r²SCAN", "primitive_cell_Å": ["5.1140 0.0000 -0.0063", "0.0000 5.1815 0.0000", "-0.8642 0.0000 5.2243"], "atoms_Å": ["Hf 0.8923 0.2168 1.5230", "Hf 3.3574 4.9648 3.6950", "Hf 3.7896 2.8075 1.0828", "Hf 0.4602 2.3740 4.1351", "O -0.1845 3.8465 2.7241", "O 4.4343 1.3350 2.4938", "O 4.0022 1.2557 5.1060", "O 0.2476 3.9258 0.1120", "O 1.6318 0.8613 3.4243", "O 2.6180 4.3202 1.7937", "O 2.1859 3.4521 4.4058", "O 2.0639 1.7294 0.8121"], "static_permittivity_in_r2SCAN_xx_yy_zz": [19.8, 18.3, 15.0], "supercells": {"small": {"atoms": 96, "nearest_image_Å": 10.6}, "main": {"atoms": 144, "nearest_image_Å": 12.4, "matrix": [[-1, 2, -1], [1, 2, 1], [2, -1, -1]], "k_point": [0.23, -0.23, -0.208]}, "large": {"atoms": 288, "nearest_image_Å": 15.9}}}, "notes_on_the_results": {"notes_with_values_in_HSE06_unless_they_name_another_method": ["S_O–v_Hf(+4) has more of the host's atoms off their sites than at -4, so its further carriers may be held by the rearranged host as much as by the defect.", "S_O–v_Hf(0) is metastable: in r²SCAN the same atoms are 0.60 eV lower as another defect, which isn't counted and wasn't itself searched. There: One S lies 0.81 Å from a 7-fold site of Hf, with 2 O at 1.60 to 1.64 Å and 1 Hf at 2.74 Å. A 3-fold site of O is empty, 1.52 Å from the S.", "S_O–v_Hf(0) is metastable: in HSE06 the same atoms are 0.60 eV lower as another defect, which isn't counted and wasn't itself searched. There: One S lies 0.81 Å from a 7-fold site of Hf, with 2 O at 1.59 to 1.63 Å and 1 Hf at 2.73 Å. A 3-fold site of O is empty, 1.52 Å from the S.", "In r²SCAN, at some Fermi levels, the atoms of S_O–v_Hf are lower as another defect of charge +2, which isn't counted. There: One S lies 0.66 Å from a 7-fold site of Hf, with 3 O at 1.55 to 1.58 Å and 1 Hf at 2.96 Å. A 4-fold site of O is empty, 2.61 Å from the S.", "S_O(+8) moves, in r²SCAN, by -0.21 eV in the large cell, so its energy isn't converged with the size.", "S_O(+8) has a charge correction of 6.5 eV, so its energy is less sure.", "S_O(+8) fits a point charge poorly, so its correction may be off by 0.3 eV, by a rough estimate.", "S_O(+6) has more of the host's atoms off their sites than at 0, so its further carriers may be held by the rearranged host as much as by the defect.", "S_O(+6) has a charge correction of 3.7 eV, so its energy is less sure.", "S_O(+6) fits a point charge poorly, so its correction may be off by 0.2 eV, by a rough estimate.", "S_O(+6) has a state in which atoms of the host have joined or left their sites, which isn't counted, whether the host or a guest holds the further holes. It would lie under the less positive charges for a Fermi level below 1.60 eV. The state that is given lies 1.44 eV above it.", "v_Hf(+1) is metastable: in r²SCAN the same atoms are 0.15 eV lower as another defect, which isn't counted and wasn't itself searched. There: One O lies 0.82 Å from a 7-fold site of Hf, with 2 O at 1.31 to 1.41 Å. A 3-fold site of O is empty, 1.85 Å from the O. Its largest moments, in μB, are 0.39 on O and 0.38 on O.", "v_Hf(+1) has more of the host's atoms off their sites than at -4, so its further carriers may be held by the rearranged host as much as by the defect.", "v_Hf(+1) wasn't searched in full, and its shape wasn't carried to further charges or to pairs, so a pair's binding against it may be too weak.", "v_Hf(0) has more of the host's atoms off their sites than at -4, so its further carriers may be held by the rearranged host as much as by the defect.", "v_Hf(-1) has more of the host's atoms off their sites than at -4, so its further carriers may be held by the rearranged host as much as by the defect.", "v_Hf(-2) has more of the host's atoms off their sites than at -4, so its further carriers may be held by the rearranged host as much as by the defect.", "v_Hf(-4) has a charge correction of 2.8 eV, so its energy is less sure.", "v_Hf(+2) has a state in which atoms of the host have joined or left their sites to take the further holes, which isn't counted. It would lie under the less positive charges for a Fermi level below 0.83 eV.", "In HSE06 the host traps a hole by itself, 0.10 eV from the band's edge, so a further one that a defect holds no more than 0.05 eV deeper isn't counted."]}, "run_times": ["search of many r²SCAN relaxations, four at a time, in the small cell, 20 runs (95 to 96 atoms): 1,452 to 11,410 s each on 16 vCPUs (AMD EPYC).", "r²SCAN relaxation, in the main cell, 106 runs: 79 to 918 s each on 8 vCPUs (AMD EPYC, Intel Xeon).", "HSE06 band edges, in the primitive cell (12 atoms): 17 s on 32 vCPUs (AMD EPYC).", "r²SCAN band edges, in the primitive cell, 2 runs (12 atoms): 8 to 42 s each on 32 vCPUs (AMD EPYC).", "HSE06 relaxation, in the main cell, 36 runs: 7 to 30 s each on one H100.", "r²SCAN relaxation, in the large cell: 94 s on 32 vCPUs (AMD EPYC).", "r²SCAN relaxation, in the large cell, 5 runs: 7 to 9 s each on one H100.", "PBE0 relaxation, in the main cell, 6 runs: 7 to 8 s each on one H100.", "PBE0 band edges, in the primitive cell (12 atoms): 15 s on 32 vCPUs (AMD EPYC)."]}